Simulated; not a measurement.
{"formula": "Fe", "space_group": "P6_3/mmc", "property": "surface energy and work function", "of": {"face": "(0 0 0 1)", "termination": "Fe, with Fe at 2.20 Å beneath it as cut"}, "method": {"name": "r²SCAN on a slab", "program": "dft", "known_error": "In our r²SCAN tests on four faces of Fe and Ni, work functions were 0.25 to 1.0 eV too low, and Fe's mean surface energy matched measurement; other magnets' are untested."}, "notes": ["The slab was started in the crystal's magnetic order, and no other was tried at the face.", "The surface stress is rough: in our test on one face of a metal, it went from 0.8 to 1.9 N/m with the mesh and the thickness.", "The moments are sizes, for each element's outermost atoms, however deep those lie. Each is within a sphere whose radius is about 0.4 of its atom's shortest bond, so a change in that bond at the face changes the value by that alone.", "The cut breaks 54.1 Fe–Fe (2.64 Å) bonds per nm², for the two new faces together.", "The slab is bare and stoichiometric. A learned potential (PET-OMat) chose its cut and starting positions, from which r²SCAN relaxed it. A reconstruction may have been missed, and no other thickness was tried.", "The remaining notes are on the crystal's structure and ground state.", "r²SCAN can give a metal moments that are too large, or that the real one lacks, and can choose the wrong order."], "caution": "The crystal's structure or ground state is in some doubt; see the notes after the results.", "structure": {"cell": {"a": 2.531, "c": 4.39}, "sites": [["Fe", "2c", "1/3", "2/3", 0.25]], "relaxed_in": "r²SCAN", "starting_structure": "a calculated one from the Materials Project", "slab": {"atoms": 8, "thickness_A": 17.6, "surface_cell": {"a": 2.53, "b": 2.53, "gamma": 120.0}}}, "values": {"surface_energy_J_per_m2": 2.32, "work_function_eV": 4.95, "tensile_surface_stress_averaged_over_directions_N_per_m": 0.6, "outer_atoms_move_out_from_slab_middle_A": {"Fe": -0.06}, "moment_within_spheres_of_topmost_atoms_μB": {"Fe": 2.99}, "their_moment_within_spheres_in_the_crystal_μB": {"Fe": 2.87}}, "measured": ["Measured on Fe (phase not stated): mean surface energy 2.1 J/m² (generally measured just below melting point).", "Measured on Fe (phase not stated): mean surface energy 1.95 J/m² (solid-vapor surface).", "Measured on Fe (phase not stated): mean surface energy 2.08 J/m² (at melting point).", "Measured on Fe (α): work function 4.5 eV (Richardson value, thermionic emission).", "Measured on Fe (phase not stated): work function 4.5 eV (value at 0 K).", "Measured on Fe (α): work function 4.5 eV (polycrystal, from Richardson plot, thermionic emission)."], "ground_state": {"method": "r²SCAN", "program": "dft", "energy_above_hull_meV_per_atom": 168, "magnetic_order": "ferromagnetic"}, "notes_on_the_results": {"notes": ["The remaining notes are on the crystal's structure and ground state.", "Another structure of this formula, a measured one (COD 9006587) in space group Im-3m, lies 168 meV per atom below the crystal."]}, "run_times": {"this_property": ["The learned potential PET-OMat, first guess at the structure, which DFT may not use (2 atoms): 7 s on 4 vCPUs (Intel Xeon).", "The learned potential PET-OMat, screening and relaxations of candidate slabs, 3 runs (at most 96 atoms): from 18 s (1 face) to 77 s (12 faces) on 16 vCPUs (AMD EPYC), summing to 2.1 min.", "r²SCAN relaxation in a fixed cell, 3 runs (spin-polarised, cell with vacuum): from 9 s (8 atoms, 225 k-points, 4 steps) to 81 s (14 atoms, 120 k-points, 7 steps) on 16 vCPUs (AMD EPYC), summing to 2.4 min.", "r²SCAN single point, 4 runs (spin-polarised): from 11 s (2 atoms, 7,260 k-points) to 75 s (2 atoms, 8,228 k-points) on 4 vCPUs (AMD EPYC), summing to 2.7 min.", "r²SCAN single point, 2 runs (14 atoms, spin-polarised, cell with vacuum): 52 s (286 k-points) and 80 s (242 k-points) on 16 vCPUs (AMD EPYC).", "Together these used 2.0 vCPU-hours.", "These runs were for 3 cuts of its faces together."]}}